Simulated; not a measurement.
{"formula": "In2F3", "space_group": "C2/m", "property": "band gap under pressure", "method": {"name": "r²SCAN, from cells of slightly less and more volume with the shape and atoms relaxed, at 0 K", "program": "dft", "known_error": "In our tests of r²SCAN on nine mostly stiff crystals without moments, the gap's dE/d ln V was on average 1.0 eV from the measured one and its dE/dP 7 meV per GPa, though a soft crystal's error per GPa can be many times that."}, "notes": ["The remaining notes are on the crystal's structure and ground state.", "The gap of a halide in r²SCAN is typically 25 to 35% too narrow, by our tests."], "values": {"gap_slope_with_pressure_meV_per_GPa": -120, "gap_slope_with_log_volume_eV": 4.19, "least_direct_gap_slope_with_log_volume_eV": 1.11, "hydrostatic_bulk_modulus_GPa": 34.8}, "structure": {"cell": {"a": 15.227, "b": 4.276, "c": 5.999, "beta": 112.8}, "sites": [["In", "4i", 0.0349, 0, 0.2507], ["In", "4i", 0.2676, 0, 0.7979], ["F", "4i", 0.0874, 0, 0.6434], ["F", "4i", 0.1932, 0, 0.377], ["F", "4i", 0.438, 0, 0.6792]], "relaxed_in": "r²SCAN", "starting_structure": "a calculated one from the Alexandria database"}, "ground_state": {"method": "r²SCAN", "program": "dft", "energy_above_hull_meV_per_atom": 1, "band_gap_eV": 1.28, "magnetic_order": "none"}, "notes_on_the_results": {"notes": ["With 2% less and more volume (steps of 0.02 in ln V), and the shape and atoms relaxed, the pressure changes by +0.73 and −0.67 GPa, which is a bulk modulus of 34.8 GPa. Each 1% of volume changes a by 0.48%, b by 0.19% and c by 0.22%, and the angles too.", "The r²SCAN gap changes by −82 meV when squeezed and by +86 meV when stretched, so dE/d ln V is 4.19 eV and dE/dP is −120.2 meV per GPa.", "The least direct gap changes by −20 meV when squeezed and by +24 meV when stretched, so its dE/d ln V is 1.11 eV and its dE/dP is −31.8 meV per GPa."]}, "run_times": {"this_property": ["r²SCAN relaxation in a fixed cell, 9 runs (10 atoms, 243 k-points): from 9 s (1 step) to 20 s (6 steps) on 16 vCPUs (AMD EPYC), summing to 2.3 min.", "r²SCAN single point with band energies, 3 runs (10 atoms, 48 k-points): from 16 s (bands at 77 k-points) to 16 s (bands at 67 k-points) on 4 vCPUs (AMD EPYC), summing to 48 s.", "Together these used 40 vCPU-minutes."]}}